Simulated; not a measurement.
{"formula": "Pb3Ga3Ge2SbO14", "space_group": "P321", "property": "refractive index and optical absorption", "method": {"name": "r²SCAN by independent particles, moved to HSE06's gap, without excitons, local fields, phonons or spin–orbit coupling", "program": "dft", "known_error": "In our tests on 54 crystals with direct gaps over 1.2 eV, it missed the refractive index measured below the gap by 3% on average, while Abbe numbers were about a quarter too high, and absorption near the edge was often only half the measured."}, "notes": ["If p, d or f levels of Pb and Sb form a band edge, spin–orbit coupling mixes them, which can brighten a weak or forbidden transition, though not one that parity forbids, and can shrink the spread between polarisations.", "The onsets share the error of HSE06's gap. In our tests on 56 compounds of Tl, Pb or Bi, HSE06 without spin–orbit coupling missed the measured gap by 0.5 eV on average, and was usually too wide.", "Coordinates of k are in the reciprocal axes of the conventional cell.", "The remaining notes are on the crystal's structure and ground state.", "The gap in r²SCAN is typically 20 to 30% too narrow, by our tests.", "With spin–orbit coupling a gap in r²SCAN is usually too narrow, so it needn't be nearer the real one than the gap without."], "caution": "Some of these results are doubtful; see the notes after them.", "structure": {"cell": {"a": 8.465, "c": 5.126}, "sites": [["Pb", "3e", 0.4207, 0, 0], ["Ga", "3f", 0.7523, 0, 0.5], ["Ge", "2d", "1/3", "2/3", 0.4758], ["Sb", "1a", 0, 0, 0], ["O", "2d", "1/3", "2/3", 0.8114], ["O", "6g", 0.0903, 0.2164, 0.7692], ["O", "6g", 0.1655, 0.7041, 0.3308]], "relaxed_in": "r²SCAN", "starting_structure": "a calculated one from the Materials Cloud three-dimensional crystals database, as copied in the data set Massive Atomic Diversity"}, "values": {"refractive_index_at_long_wavelengths": 1.99, "electronic_permittivity": 3.95, "refractive_index_at_589_nm": 2.04, "birefringence_at_long_wavelengths": 0.002, "birefringence_at_589_nm": 0.001, "abbe_number": 29, "onset_of_direct_absorption_at_1_per_μm_eV": 4.61, "onset_above_band_gap_eV": 0.74, "onset_of_direct_absorption_at_10_per_μm_eV": 5.01, "direct_absorption_at_589_nm_per_μm": 0, "efficiency_of_an_ideal_solar_cell_0.5_μm_thick_by_direct_absorption_percent": 0.0}, "ground_state": {"method": "r²SCAN", "program": "dft", "energy_above_hull_meV_per_atom": 0, "magnetic_order": "none"}, "notes_on_the_results": {"notes": ["Every transition is moved up by 0.81 eV, which makes the least direct gap 4.07 eV, as in HSE06. The band gap in HSE06 is 3.87 eV, and without phonons nothing is absorbed between the two.", "The transition across r²SCAN's least direct gap, at a point near k = (0, 0, 0.44), is weak: its Kane energy 2|p|²/m is 0.10 eV, as a mean over polarisations (0.15 across c and 0.00 along c). The first transition at that point whose mean Kane energy is 1 eV or more lies 0.58 eV higher.", "Direct absorption that is under 1 per μm, but can still matter in a thick piece, begins at the least direct gap of 4.07 eV.", "Some polarisation reaches 1 per μm at 4.60 eV, and at 4.78 eV all of them do, a spread of 0.18 eV. By axis, it is first reached at 4.78 eV across c and 4.60 eV along c.", "Up to 11 eV, the mean ε₂, smoothed, has peaks of 4.0 at 5.8 eV, 5.4 at 6.8 eV and 4.5 at 7.8 eV.", "Spin–orbit coupling, which is left out, narrows the least direct gap by 0.24 eV, and may move the onsets by as much."]}, "run_times": {"this_property": ["HSE06 single point with band energies (23 atoms, 36 k-points, bands at 4 k-points): 78 s on 16 vCPUs (AMD EPYC).", "r²SCAN single point with independent-particle optics, 2 runs (23 atoms, 72 k-points): 38 s (1 k-point for the optics, 37 empty bands) and 35 min (69 empty bands) on 4 vCPUs (AMD EPYC).", "Together these used 2.8 vCPU-hours."]}}